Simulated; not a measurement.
{"formula": "La2MgIr2", "space_group": "P4/mbm", "property": "Bader charges", "method": {"name": "r²SCAN, with Bader's analysis of the density", "program": "our DFT code", "known_error": "In our tests on over 100 crystals, our DFT code's and VASP's mean charges of an element differed by 0.01 e in the median, and by about 0.3 e at most, in perchlorates, where our DFT code's match a calculation with all the electrons."}, "notes": ["A Bader charge is not an oxidation state: in a salt it's usually smaller, and in an alloy it also counts how the atoms share the space.", "Our own script averages the atoms' charges, and gives any maximum of the density on a bond between two like atoms of a non-metal or metalloid to those atoms.", "Electrons between the atoms, as in an electride, count as an atom's unless the density has a maximum there.", "The values leave out spin–orbit coupling."], "caution": "The crystal's structure or ground state is in some doubt; see the notes after the results.", "values": {"mean_charges_e": {"La": 1.38, "Mg": 1.16, "Ir": -1.96}, "mean_basin_volumes_Å3": {"La": 21.3, "Mg": 11.9, "Ir": 31.8}}, "structure": {"cell": {"a": 7.762, "c": 3.918}, "sites": [["La", "4g", 0.1603, 0.6603, 0], ["Mg", "2b", 0, 0, 0.5], ["Ir", "4h", 0.3525, 0.8525, 0.5]], "relaxed_in": "r²SCAN", "starting_structure": "a calculated one from the Open Quantum Materials Database"}, "ground_state": {"method": "r²SCAN", "program": "our DFT code", "energy_above_hull_meV_per_atom": 98, "magnetic_order": "none"}, "notes_on_the_results": {"notes": ["The remaining notes are on the crystal's structure and ground state.", "Another structure of this formula, one from Alexandria in space group C2/c, lies 69 meV per atom below the crystal.", "Spin–orbit coupling takes the ground state's density of states at the Fermi level from 0.16 to 0.22 per eV per atom."]}, "run_times": {"this_property": ["Our DFT code, r²SCAN single point with Bader charges (10 atoms, 400 k-points): 48 s on 4 vCPUs (Intel Xeon)."]}}